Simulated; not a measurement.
{"step": "CH3N(C)CH2CNCH* → CH3N(C)CH2CNC* + H*", "face": "Ni(111)", "about": "Part of a network of reactions for the thermal atomic layer deposition of Ni on itself. The slab was cut from the crystal at rev-vdW-DF2's lattice (a = 3.497 Å), and is 6.1 Å thick, with its lowest 50% of atoms held. It's a magnet in rev-vdW-DF2, with up to 0.7 μB on an atom, and the learned potentials that proposed its structures take no spin. In rev-vdW-DF2's tests of this slab with Cl, CO and an adatom, a finer k-mesh than the energies' moved an energy of adsorption by up to 0.01 eV (0.8%), a wider cell (where the site was the same) by 0.007 eV (0.4%), and more held layers by 0.01 eV (0.6%), where the percentages are of those energies' mean size. r²SCAN+rVV10 makes the clean slab a stronger magnet than rev-vdW-DF2 does (0.81 μB an atom against 0.65), and can stand apart on it: counted from CH₄ and H₂, it puts a C atom 0.48 eV higher, against at most 0.13 on the pure metals without spin.", "method": "Plane-wave PAW DFT in our DFT code. rev-vdW-DF2 made the structures and vibrations, from starts that learned potentials proposed, and r²SCAN+rVV10, optB88-vdW and RPBE are single points on those structures. optB88-vdW is close kin to rev-vdW-DF2, so their agreement shows little, and RPBE has no dispersion, so it binds large fragments too weakly. A star marks what is adsorbed. Each fragment is alone in its cell on a clean face, where a film that grows is crowded and rough. Energies are electronic, with no zero-point energy unless they say so. The slab is Ni64, with its lowest 32 atoms held, in a cell of 0.85 nm² by 22.5 Å, with a dipole correction. Its k-mesh is 2×2 shifted for structures and 3×3 shifted for energies, which are extrapolated from a Gaussian smearing of 0.2 eV. Each energy had a search for lower electronic states. rev-vdW-DF2's also tested for a magnet, and the other methods have spin only where it found one. Wavenumbers are with the slab held still, so by the reduced mass the stretch of a bond to one of its atoms is too low, by up to about half where that atom is much the lighter. Reactants and products are each at their lowest found, and apart, from runs that aren't among those timed here. Atoms count as bonded within 1.22 times the sum of their covalent radii plus 0.1 Å, and hollows of different stacking aren't told apart.", "search": "The learned potential PET-MAD began 18 scans and 40 guesses with the bonds half made, and refined the lowest, which it also tried at 24 other places. Another learned potential climbed from 32 copies of the lowest tops. DFT tried 3 of the lowest paths, and a lower one may exist. Moves between sites and conformers are taken to be faster than the step. One calculator jumped between all these structures, which is the likely cause of any warning on its trajectory's energy.", "known_errors": ["Against 15 barriers of small molecules on Ru, Rh, Ir and NiAl, derived from measurements (three are those of functionals that match molecular beams, one of them RPBE), the mean absolute error was 0.41 eV (46% of the mean size) in rev-vdW-DF2, 0.50 (55%) in r²SCAN+rVV10, 0.35 (39%) in optB88-vdW and 0.16 (18%) in RPBE. On average rev-vdW-DF2 put the 7 from the gas 0.56 eV (77%) too low, the 5 splittings on the surface 0.29 eV (31%) too low and the 3 recombinations 0.28 eV (22%) too high. In rev-vdW-DF2, 29 differences between them of over 0.2 eV (0.87 on average) were 58% off, and 86% had the right sign. So rev-vdW-DF2 missed our pass mark (0.2 eV and 25%, with differences under 50% off and 85% right in sign). RPBE met it. Trends between faces are barely tested. No measured case had a halogen, a precursor or a large ligand, or was on Mo or a silicide.", "A random 162 steps were searched again on PET-MAD alone, about three times as hard and from another seed. In rev-vdW-DF2 its top was over 0.1 eV lower (about 14% of a typical barrier) in 24, and that much higher in 11. Only 10 of the lower ones were converged saddles that lead to the products, and those were at most 0.5 eV lower.", "As a test of the program alone, VASP made r²SCAN+rVV10 single points on the same structures for 1099 steps of smaller fragments without spin. Its barriers differed from our DFT code's by a mean 0.004 eV (0.6% of their mean size), and by at most 0.03."], "outcome": "The top is a saddle that was converged on DFT's forces, with a negative curvature along its mode. DFT relaxations from its two sides gave the structures before and after it. Those could stop at 0.05 eV/Å, so either may be a shelf and no true minimum.", "top_above_the_reactants_eV": {"rev-vdW-DF2": 0.49, "r²SCAN+rVV10": 0.49, "optB88-vdW": 0.54, "RPBE": 0.56, "range": "0.07 eV, 13% of their mean size (0.05 eV without RPBE)"}, "reaction_energy_eV": {"rev-vdW-DF2": -0.22, "r²SCAN+rVV10": -0.2, "optB88-vdW": -0.18, "RPBE": -0.15, "range": "0.07 eV, 37% of their mean size (0.04 eV without RPBE)", "signs": "agree"}, "rates": {"about": "By transition-state theory, at kT/h over the highest in free energy of the top and the two sides, with no tunnelling, diffusion or count of equivalent paths. Where two fragments meet, a constant is per site, and is to be multiplied by both coverages. The adsorbate's atoms vibrate harmonically on a rigid slab, with imaginary modes and those under 50 cm⁻¹ raised to that, which understates the entropy of what is loosely bound.", "°C": [200, 300, 400], "forward": {"rev-vdW-DF2_zero_point_change_to_the_top_eV": -0.12, "rev-vdW-DF2_prefactor_over_the_top_at_300_°C_per_s": "6.3e+12", "log10_rate_constant_per_s": {"rev-vdW-DF2": [8.8, 9.5, 10.1], "r²SCAN+rVV10": [8.7, 9.5, 10.0], "optB88-vdW": [8.2, 9.1, 9.7], "RPBE": [8.0, 8.9, 9.5], "range": [0.8, 0.6, 0.6], "range_without_RPBE": [0.6, 0.4, 0.4]}}, "backward": {"rev-vdW-DF2_zero_point_change_to_the_top_eV": -0.03, "rev-vdW-DF2_prefactor_over_the_top_at_300_°C_per_s": "1.3e+13", "log10_rate_constant_per_s": {"rev-vdW-DF2": [5.8, 7.1, 8.1], "r²SCAN+rVV10": [6.0, 7.3, 8.2], "optB88-vdW": [5.7, 7.0, 8.0], "RPBE": [5.7, 7.1, 8.0], "range": [0.3, 0.3, 0.2], "range_without_RPBE": [0.3, 0.3, 0.2]}}}, "in_rev-vdW-DF2": {"apart": {"CH3N(C)CH2CNCH*": "C to 3 Ni (×2); C to 2 Ni; N to 1 Ni", "CH3N(C)CH2CNC*": "C to 3 Ni (×2); N to 1 Ni; C to 2 Ni", "H*": "H to 3 Ni"}, "along_the_path": {"before": {"eV_against_the_top_on_the_structures_mesh": -0.49, "parting_C12–H13_Å": 1.12, "bonded": "C to 3 Ni (×2); C to 2 Ni; N to 1 Ni"}, "top": {"eV_against_the_top_on_the_structures_mesh": 0.0, "parting_C12–H13_Å": 1.7, "bonded": "C to 3 Ni (×2); C to 2 Ni; N to 1 Ni; H to 1 Ni"}, "after": {"eV_against_the_top_on_the_structures_mesh": -0.75, "parting_C12–H13_Å": 2.98, "bonded": "C to 3 Ni (×2); C to 2 Ni; N to 1 Ni; H to 3 Ni"}}, "at_the_top": {"bonds_to_the_slab_Å": {"C1–Ni(s)": [1.83, 1.84, 1.89], "C10–Ni(s)": [1.91, 2.2], "N11–Ni(s)": [2.21], "C12–Ni(s)": [1.82, 1.84, 1.96], "H13–Ni(s)": [1.5]}, "own_bonds_Å": {"C1–N2": 1.33, "N2–C3": 1.46, "N2–C7": 1.46, "C7–C10": 1.53, "C10–N11": 1.38, "N11–C12": 1.33}, "bader_charge_e": -0.88, "bader_charges_e": {"C1": 0.13, "N2": -1.12, "C3": 0.34, "C7": 0.35, "C10": 0.2, "N11": -1.08, "C12": 0.15}, "work_function_eV": {"clean": 5.33, "with_it": 4.1}, "d_band_centre_of_the_bonded_atoms_when_clean_eV": -1.46, "moment_of_the_cell_μB": {"clean": 41.45, "with_it": 37.56}, "largest_move_of_a_slab_atom_Å": 0.18, "wavenumbers_cm-1": "729i 61 104 116 160 204 236 264 305 320 346 387 402 430 468 548 589 660 873 927 988 1071 1086 1121 1162 1202 1230 1266 1374 1392 1423 1429 1493 1869 2891 2926 2927 2981 3046", "structure_Å": "C1 0.00 0.00 1.23; N2 0.04 0.41 2.50; C3 0.79 -0.29 3.53; H4 0.11 -0.68 4.31; H5 1.32 -1.13 3.07; H6 1.52 0.39 4.00; C7 -0.72 1.59 2.87; H8 -1.67 1.29 3.35; H9 -0.14 2.16 3.62; C10 -1.05 2.53 1.72; N11 -2.04 3.41 2.11; C12 -2.39 4.31 1.20; H13 -3.89 4.96 1.66; Ni(s) -1.23 0.66 0.03; Ni(s) 0.01 -1.46 0.12; Ni(s) 1.29 0.69 0.03; Ni(s) -2.49 2.72 0.07; Ni(s) 0.01 2.83 0.16; Ni(s) -3.73 4.99 0.17; Ni(s) -1.20 5.04 -0.01"}}, "run_times": ["a search for a fragment's poses with the learned potential PET-MAD (77 atoms): 729 s on 16 vCPUs (AMD EPYC).", "a search for a step's saddles with the learned potential PET-MAD (77 atoms): 697 s on 16 vCPUs (Intel Xeon).", "rev-vdW-DF2 search for a saddle and its ends in our DFT code, with the learned potential PET-MAD choosing the steps (77 atoms): 3,204 s on 16 vCPUs (Intel Xeon).", "rev-vdW-DF2 relaxation of a slab in our DFT code (64 atoms): 78 s on 16 vCPUs (AMD EPYC).", "rev-vdW-DF2 single point on a slab in our DFT code, with a search for lower electronic states, 3 runs (64 to 77 atoms): 145 to 378 s each on 16 vCPUs (AMD EPYC, Intel Xeon).", "r²SCAN+rVV10 single point on a slab in our DFT code, with a search for lower electronic states, 2 runs (64 to 77 atoms): 550 to 922 s each on 16 vCPUs (AMD EPYC, Intel Xeon).", "optB88-vdW single point on a slab in our DFT code, with a search for lower electronic states, 2 runs (64 to 77 atoms): 158 to 460 s each on 16 vCPUs (AMD EPYC, Intel Xeon).", "RPBE single point on a slab in our DFT code, with a search for lower electronic states, 2 runs (64 to 77 atoms): 116 to 316 s each on 16 vCPUs (AMD EPYC, Intel Xeon).", "searches for saddles and their ends with a learned potential, and not DFT (77 atoms): 24 s on one shared H100.", "rev-vdW-DF2 force constants of an adsorbate by finite differences in our DFT code, 3 runs (77 atoms): 565 to 1,062 s each on 16 vCPUs (AMD EPYC, Intel Xeon)."]}